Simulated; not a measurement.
{"formula": "Zr2IrCu", "space_group": "Pmc2_1", "property": "electric field gradients and quadrupole couplings", "method": {"name": "r²SCAN", "program": "dft", "known_error": "These runs use's own PAW data, which differ from the ground state's."}, "notes": ["The gradients are for atoms at rest. Vzz is the tensor's principal value of largest size. A coupling is the size of eQVzz/h, for the isotope's tabulated quadrupole moment Q (Stone, IAEA, INDC(NDS)-0833, 2021). A site's number counts its element's sites in the structure's order.", "Spin–orbit coupling is left out, which can move the gradients at and beside Ir. In our tests it moved some heavy elements' by next to nothing, and Bi's in Bi₂Se₃ by over half."], "caution": "Some of these results are doubtful; see the notes after them.", "values": {"sites": {"Zr1": {"Vzz_1e21_V_per_m2": -9.7, "asymmetry": 0.05, "isotope": "91Zr", "quadrupole_coupling_size_MHz": 41.3, "highest_NQR_line_MHz": 12.4}, "Zr2": {"Vzz_1e21_V_per_m2": 6.92, "asymmetry": 0.13, "isotope": "91Zr", "quadrupole_coupling_size_MHz": 29.5, "highest_NQR_line_MHz": 8.81}, "Ir": {"Vzz_1e21_V_per_m2": 24.9, "asymmetry": 0.17, "Vzz_axis": "at 42° to its shortest bond (to Zr)", "isotope": "191Ir", "quadrupole_coupling_size_MHz": 491, "highest_NQR_line_MHz": 247}, "Cu": {"Vzz_1e21_V_per_m2": 4.37, "asymmetry": 0.06, "isotope": "63Cu", "quadrupole_coupling_size_MHz": 23.2, "highest_NQR_line_MHz": 11.6}}}, "structure": {"cell": {"a": 4.282, "b": 5.38, "c": 6.299}, "sites": [["Zr", "2a", 0, 0.1246, 0], ["Zr", "2b", 0.5, 0.4018, 0.3525], ["Ir", "2a", 0, 0.3856, 0.6321], ["Cu", "2b", 0.5, 0.091, 0.7147]], "relaxed_in": "r²SCAN", "starting_structure": "a calculated one, made by putting other elements into a structure from the Materials Project or the Crystallography Open Database and relaxing it with the learned potential PET-OMat"}, "ground_state": {"method": "r²SCAN", "program": "dft", "energy_above_hull_meV_per_atom": 39, "magnetic_order": "none"}, "notes_on_the_results": {"notes": ["By Löwdin's projections in the DFT code, Ir's d orbitals hold 8.03 electrons, and dxy + dx²−y² − (dxz + dyz)/2 − dz² is −0.04, with z along the axis of Vzz. These counts move charge from anions to cations, so they compare only between sites with like neighbours, and to about 0.03 electron. A positive imbalance makes Vzz more positive, but uneven p orbitals, which aren't counted, often outweigh it.", "The gradient at Ir is less sure than the known error says.", "At Zr1, Zr2 and Cu, a coarser mesh of k-points may change the gradient by up to a quarter, or by 0.04 × 10²¹ V/m² where it is small.", "The remaining notes are on the crystal's structure and ground state.", "The crystal lies 39 meV per atom above another structure of this formula, one from Alexandria in space group P2_1/m."]}, "run_times": {"this_property": ["r²SCAN single point with electric field gradients (8 atoms, 2,772 k-points): 2.3 min on 4 vCPUs (Intel Xeon).", "r²SCAN single point with electric field gradients on a coarser k-mesh as a check (8 atoms, 1,200 k-points): 95 s on 4 vCPUs (Intel Xeon).", "r²SCAN single point (8 atoms, 588 k-points): 54 s on 4 vCPUs (AMD EPYC).", "Together these used 19 vCPU-minutes."]}}